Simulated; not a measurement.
{"formula": "Ca5(HAsO4)2(AsO4)2·4H2O", "space_group": "C2/c", "property": "electric field gradients and quadrupole couplings", "method": {"name": "r²SCAN", "program": "dft", "known_error": "In our tests on 74 crystals, 83 quadrupole couplings of various elements lay typically 10% from the measured ones, and within 25% four times in five, though small ones can be far off."}, "notes": ["The gradients are for atoms at rest. Vzz is the tensor's principal value of largest size. A coupling is the size of eQVzz/h, for the isotope's tabulated quadrupole moment Q (Stone, IAEA, INDC(NDS)-0833, 2021). A site's number counts its element's sites in the structure's order.", "Our tests had no ²H. Where water or a CH₃, NH₃ or NH₄ group turns, a measured coupling is an average, and can be far smaller.", "The remaining notes are on the crystal's structure and ground state.", "The gap in r²SCAN is typically 20 to 30% too narrow, by our tests."], "caution": "Some of these results are doubtful; see the notes after them.", "structure": {"cell": {"a": 18.682, "b": 9.743, "c": 10.197, "beta": 96.46}, "sites": [["Ca", "4e", 0, 0.1057, 0.25], ["Ca", "8f", 0.1748, 0.0317, 0.8607], ["Ca", "8f", 0.1819, 0.4177, 0.8154], ["H", "8f", 0.017, 0.292, 0.01], ["H", "8f", 0.0291, 0.4728, 0.8546], ["H", "8f", 0.0616, 0.4055, 0.2723], ["H", "8f", 0.2069, 0.3613, 0.5221], ["H", "8f", 0.2345, 0.1563, 0.5783], ["As", "8f", 0.0849, 0.1839, 0.5851], ["As", "8f", 0.1579, 0.2633, 0.1237], ["O", "8f", 0.0157, 0.3039, 0.5742], ["O", "8f", 0.0724, 0.4797, 0.3369], ["O", "8f", 0.0702, 0.2746, 0.1531], ["O", "8f", 0.0747, 0.0707, 0.7041], ["O", "8f", 0.0856, 0.1088, 0.4373], ["O", "8f", 0.1624, 0.2685, 0.6326], ["O", "8f", 0.1613, 0.2426, 0.9597], ["O", "8f", 0.1987, 0.1273, 0.2025], ["O", "8f", 0.2038, 0.4068, 0.1731], ["O", "8f", 0.241, 0.4116, 0.4718]], "relaxed_in": "r²SCAN", "starting_structure": "a measured one from the Crystallography Open Database"}, "values": {"sites": {"Ca1": {"Vzz_1e21_V_per_m2": 1.27, "asymmetry": 0.34, "isotope": "43Ca", "quadrupole_coupling_size_MHz": 1.25, "highest_NQR_line_MHz": 0.266}, "Ca2": {"Vzz_1e21_V_per_m2": 3.0, "asymmetry": 0.33, "isotope": "43Ca", "quadrupole_coupling_size_MHz": 2.96, "highest_NQR_line_MHz": 0.626}, "Ca3": {"Vzz_1e21_V_per_m2": 2.59, "asymmetry": 0.2, "isotope": "43Ca", "quadrupole_coupling_size_MHz": 2.55, "highest_NQR_line_MHz": 0.545}, "H1": {"Vzz_1e21_V_per_m2": 2.7, "asymmetry": 0.17, "isotope": "2H", "quadrupole_coupling_size_MHz": 0.187, "highest_NQR_line_MHz": 0.148}, "H2": {"Vzz_1e21_V_per_m2": 3.99, "asymmetry": 0.12, "isotope": "2H", "quadrupole_coupling_size_MHz": 0.276, "highest_NQR_line_MHz": 0.215}, "H3": {"Vzz_1e21_V_per_m2": 3.27, "asymmetry": 0.15, "isotope": "2H", "quadrupole_coupling_size_MHz": 0.226, "highest_NQR_line_MHz": 0.178}, "H4": {"Vzz_1e21_V_per_m2": 2.97, "asymmetry": 0.12, "isotope": "2H", "quadrupole_coupling_size_MHz": 0.205, "highest_NQR_line_MHz": 0.16}, "H5": {"Vzz_1e21_V_per_m2": 3.4, "asymmetry": 0.13, "isotope": "2H", "quadrupole_coupling_size_MHz": 0.235, "highest_NQR_line_MHz": 0.184}, "As1": {"Vzz_1e21_V_per_m2": 6.46, "asymmetry": 0.42, "Vzz_axis": "towards a neighbouring O", "isotope": "75As", "quadrupole_coupling_size_MHz": 48.6, "highest_NQR_line_MHz": 25.0}, "As2": {"Vzz_1e21_V_per_m2": 0.82, "asymmetry": 0.72, "Vzz_axis": "at 86° to its shortest bond (to O)", "isotope": "75As", "quadrupole_coupling_size_MHz": 6.18, "highest_NQR_line_MHz": 3.34}, "O1": {"Vzz_1e21_V_per_m2": -13.4, "asymmetry": 0.91, "isotope": "17O", "quadrupole_coupling_size_MHz": 8.28, "highest_NQR_line_MHz": 2.22}, "O2": {"Vzz_1e21_V_per_m2": -14.0, "asymmetry": 0.9, "isotope": "17O", "quadrupole_coupling_size_MHz": 8.64, "highest_NQR_line_MHz": 2.32}, "O3": {"Vzz_1e21_V_per_m2": 12.6, "asymmetry": 0.13, "isotope": "17O", "quadrupole_coupling_size_MHz": 7.77, "highest_NQR_line_MHz": 2.32}, "O4": {"Vzz_1e21_V_per_m2": 13.0, "asymmetry": 0.1, "isotope": "17O", "quadrupole_coupling_size_MHz": 8.07, "highest_NQR_line_MHz": 2.42}, "O5": {"Vzz_1e21_V_per_m2": 12.7, "asymmetry": 0.14, "isotope": "17O", "quadrupole_coupling_size_MHz": 7.88, "highest_NQR_line_MHz": 2.35}, "O6": {"Vzz_1e21_V_per_m2": 12.1, "asymmetry": 0.1, "isotope": "17O", "quadrupole_coupling_size_MHz": 7.51, "highest_NQR_line_MHz": 2.25}, "O7": {"Vzz_1e21_V_per_m2": 12.4, "asymmetry": 0.09, "isotope": "17O", "quadrupole_coupling_size_MHz": 7.65, "highest_NQR_line_MHz": 2.29}, "O8": {"Vzz_1e21_V_per_m2": 12.5, "asymmetry": 0.09, "isotope": "17O", "quadrupole_coupling_size_MHz": 7.77, "highest_NQR_line_MHz": 2.33}, "O9": {"Vzz_1e21_V_per_m2": 12.7, "asymmetry": 0.12, "isotope": "17O", "quadrupole_coupling_size_MHz": 7.85, "highest_NQR_line_MHz": 2.35}, "O10": {"Vzz_1e21_V_per_m2": -12.3, "asymmetry": 0.89, "isotope": "17O", "quadrupole_coupling_size_MHz": 7.6, "highest_NQR_line_MHz": 2.05}}}, "ground_state": {"method": "r²SCAN", "program": "dft", "energy_above_hull_meV_per_atom": 0, "magnetic_order": "none"}, "notes_on_the_results": {"notes": ["By Löwdin's projections, As1's p orbital along the axis of Vzz holds 0.66 electrons, and the two across it 0.66 each on average; As2's p orbital along the axis of Vzz holds 0.67 electrons, and the two across it 0.67 each on average. These counts move charge from anions to cations, so they compare only between sites with like neighbours, and to about 0.03 electron. In our tests an imbalance of under 0.2 electron followed the gradient poorly.", "Where the asymmetry is near 1, Vzz's sign and axis say little."]}, "run_times": {"this_property": ["r²SCAN single point with electric field gradients (78 atoms, 48 k-points): 26 s on 16 vCPUs (AMD EPYC).", "r²SCAN single point (78 atoms, 48 k-points): 50 s on 16 vCPUs (AMD EPYC).", "Together these used 20 vCPU-minutes."]}}